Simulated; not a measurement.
{"formula": "Sr5Se4S", "space_group": "I4/mmm", "property": "dielectric response", "method": {"name": "r²SCAN perturbation theory for the field, and r²SCAN+rVV10 finite displacements for the vibrations, at 0 K", "program": "dft", "known_error": "In our tests against measurements, in r²SCAN, electronic permittivities of main-group and closed-shell compounds were typically 4% too high (65 crystals), and static ones under 20 were 4% off (85, mostly measured at room temperature)."}, "notes": ["The indices and the reflectance, at normal incidence, hold well below the gap and above the vibrations, and the polarisability is by Clausius and Mossotti's relation. A single permittivity is a mean over directions, and the single index and the reflectance follow from the mean electronic permittivity. The principal indices are listed lowest first, and the birefringence is their spread.", "Tensors have x along a and y in the plane of a and b, and a Born tensor is that of the atom at its site's listed position, with a row for each direction of the field. An element's sites are numbered in the structure's order.", "The listed frequencies are harmonic, at Γ and transverse, with each degenerate set given once. Stability away from Γ wasn't calculated.", "The remaining notes are on the crystal's structure and ground state.", "The gap in r²SCAN+rVV10 is typically 20 to 30% too narrow, by our tests."], "structure": {"cell": {"a": 4.384, "c": 30.978}, "sites": [["Sr", "2a", 0, 0, 0], ["Sr", "4e", 0, 0, 0.1998], ["Sr", "4e", 0, 0, 0.4022], ["Se", "4e", 0, 0, 0.0992], ["Se", "4e", 0, 0, 0.3008], ["S", "2b", 0, 0, 0.5]], "relaxed_in": "r²SCAN+rVV10", "starting_structure": "a calculated one from the Alexandria database"}, "values": {"static_permittivity": 10.3, "electronic_permittivity": 4.64, "ionic_permittivity": 5.7, "refractive_index": 2.15, "principal_refractive_indices": [2.152, 2.154, 2.154], "birefringence": 0.002, "reflectance_below_the_gap": 0.134, "electronic_polarisability_Å3_per_formula_unit": 38.9, "static_permittivity_tensor": [[10.4, 0, 0], [0, 10.4, 0], [0, 0, 10.2]], "electronic_permittivity_tensor": [[4.64, 0, 0], [0, 4.64, 0], [0, 0, 4.63]], "born_charges_e": [{"site": "Sr1", "mean": 2.38, "tensor": [[2.33, 0, 0], [0, 2.33, 0], [0, 0, 2.49]]}, {"site": "Sr2", "mean": 2.33, "tensor": [[2.35, 0, 0], [0, 2.35, 0], [0, 0, 2.29]]}, {"site": "Sr3", "mean": 2.35, "tensor": [[2.35, 0, 0], [0, 2.35, 0], [0, 0, 2.34]]}, {"site": "Se1", "mean": -2.32, "tensor": [[-2.32, 0, 0], [0, -2.32, 0], [0, 0, -2.31]]}, {"site": "Se2", "mean": -2.33, "tensor": [[-2.35, 0, 0], [0, -2.35, 0], [0, 0, -2.28]]}, {"site": "S", "mean": -2.44, "tensor": [[-2.38, 0, 0], [0, -2.38, 0], [0, 0, -2.57]]}], "infrared_active_frequencies_cm-1": [45, 73, 100, 126, 146, 148, 151, 160, 166, 237], "permittivity_that_each_adds": [0.01, 0.11, 0.01, 0.31, 1.37, 2.88, 0.2, 0.65, 0.0, 0.16], "other_optical_frequencies_cm-1": [44, 66, 97, 121, 146, 150, 152, 179], "highest_polar_longitudinal_frequency_cm-1": 259}, "ground_state": {"method": "r²SCAN+rVV10", "program": "dft", "energy_above_hull_meV_per_atom": 7, "magnetic_order": "none"}, "notes_on_the_results": {"notes": ["Of the 5.70 that the ions add to the mean permittivity, 2.88 comes from the vibration at 148 cm⁻¹ (kinetic energy 51% Se and 48% Sr), 1.37 from that at 146 cm⁻¹ (54% Sr and 43% Se) and 0.65 from that at 160 cm⁻¹ (80% S and 17% Sr). The lowest vibration that adds 0.1 or more is at 73 cm⁻¹ (71% Sr and 21% Se), and adds 0.11. The polar vibrations' mean frequency, weighted by what each adds and taken over inverse squares, is 144 cm⁻¹.", "The lowest optical vibration's kinetic energy is 52% Sr and 48% Se, and the highest one's 78% S and 17% Sr.", "The structure's symmetry forbids piezoelectricity."]}, "run_times": {"this_property": ["r²SCAN+rVV10 finite-difference Γ-point phonons with their ground state (10 atoms, 49 k-points): 30 s on 16 vCPUs (AMD EPYC).", "r²SCAN DFPT permittivity and Born charges with their ground state (10 atoms, 49 k-points, further k-points of its own for the field's response): 18 s on 16 vCPUs (AMD EPYC).", "Together these used 13 vCPU-minutes."]}}